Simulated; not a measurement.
{"formula": "YAl3(BO3)4", "space_group": "R32", "property": "the elastic constants, and the bulk, shear and Young's moduli", "method": {"name": "small strains, starting from the crystal as relaxed in vdW-DF3-opt2", "program": "VASP 6.6.1", "run_in": "vdW-DF3-opt2", "as_run": ["These runs relaxed the crystal again, and strained it, with the PAW file Y_sv.", "VASP strained the relaxed crystal, in vdW-DF3-opt2."], "by_quantity": ["bulk modulus: vdW-DF3-opt2, Hill's mean"], "in_general": "The cell is strained slightly along each independent direction, its atoms are relaxed, and the elastic constants are read from the stresses, in the ground state's own method and magnetic order. The moduli are Hill's means for a dense polycrystal at 0 K. They say how a perfect crystal gives at first, and nothing of when it yields or breaks. Our DFT code, VASP or ABINIT gives the forces and stresses, and our own scripts fit the constants to them. Outside our DFT code they also relax the atoms, and they correct VASP's stress for its cutoff."}, "notes": ["VASP strained the relaxed crystal, in vdW-DF3-opt2."], "values": {"bulk_modulus_in_GPa": 195, "shear_modulus_in_GPa": 85, "Young's_modulus_in_GPa": 222}, "structure": {"cell": {"a": 9.324, "c": 7.229}, "sites": [["Y", "3a", 0, 0, 0], ["Al", "9d", 0.4447, 0, 0], ["B", "3b", 0, 0, 0.5], ["B", "9e", 0.5566, 0, 0.5], ["O", "9e", 0.1488, 0, 0.5], ["O", "9e", 0.4082, 0, 0.5], ["O", "18f", 0.0327, 0.8164, 0.1876]], "relaxed_in": "vdW-DF3-opt2", "starting_structure": "a calculated one from the Materials Project"}, "notes_on_the_results": {"notes": ["Elastic constants in GPa (atoms relaxed under strains of about 1%, x along a and y in the plane of a and b): C₁₁ = 395, C₁₂ = 203, C₁₃ = 95.7, C₃₃ = 260, C₄₄ = 70.7, C₁₄ = 26.2.", "A polycrystal, by Hill's mean: bulk modulus 195 GPa, shear modulus 84.8 GPa, Young's modulus 222 GPa, Poisson's ratio 0.31.", "These runs relaxed the crystal again, and strained it, with the PAW file Y_sv. The structure given here is from a relaxation with Y_sv_GW, and its volume is within 0.1% of theirs."]}, "run_times": {"this_calculation": ["VASP, vdW-DF3-opt2 single point for the elastic constants, 2 runs (20 atoms): 29 s (3×3×3 k-mesh, spin-polarised, light settings) and 53 s (5×5×5 k-mesh) on 32 vCPUs.", "VASP, vdW-DF3-opt2 relaxation for the elastic constants (20 atoms, 3×3×3 k-mesh, 3 steps): 59 s on 32 vCPUs (AMD EPYC).", "The learned potential PET-OMat, finite-difference Hessian to precondition DFT's relaxation for the elastic constants, 5 runs (20 atoms): 15 to 18 s each on 4 vCPUs, summing to 86 s.", "VASP, vdW-DF3-opt2 relaxation in a fixed cell for the elastic constants, 5 runs (20 atoms, 100 k-points): from 64 s (2 steps) to 2.6 min (3 steps) on 32 vCPUs (AMD EPYC), summing to 11 min.", "Together these used 7.2 vCPU-hours."]}}